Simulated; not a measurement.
{"formula": "Zr3AlC2", "space_group": "P6_3/mmc", "property": "core-level shift in X-ray photoemission", "of": {"line": "Zr 3d", "reference": "zirconium, in space group 194"}, "method": {"name": "r²SCAN without spin–orbit coupling, with a core electron lifted to the Fermi level on one atom in a supercell of 108 atoms, and the valence electrons relaxed (ΔSCF). Our own script subtracts the reference crystal's result", "program": "VASP 6.6.1", "known_error": "In our tests on 43 lines of metals it missed the measured shifts by 0.3 eV on average, and Pd's and Pt's in intermetallics were about 0.6 too high."}, "notes": ["The sites of Zr are numbered as the structure lists them, and a value without a site is the mean over its atoms.", "A positive shift is a higher binding energy than the reference's. The initial-state part is from the level's depth in the ground state, and the screening part is positive where the hole is screened less well than in the reference. Satellites, vibrations and surfaces are left out.", "The level's depth is from the crystal's own cell, and the screening part from two runs of the supercell with the same settings, with the hole and without. There the hole's atom is a species of its own, and the others may have softer PAW files.", "The reference was calculated at its measured structure."], "structure": {"cell": {"a": 3.335, "c": 19.937}, "sites": [["Zr", "2a", 0, 0, 0], ["Zr", "4f", "1/3", "2/3", 0.1304], ["Al", "2b", 0, 0, 0.25], ["C", "4f", "1/3", "2/3", 0.5709]], "relaxed_in": "r²SCAN", "starting_structure": "a calculated one from the Open Quantum Materials Database"}, "values": {"binding_energy_from_the_fermi_level_eV": 178.73, "binding_energy_shift_eV": -0.07, "initial_state_part_eV": -0.51, "screening_part_eV": 0.44, "binding_energy_from_the_fermi_level_by_site_eV": {"Zr1": 178.79, "Zr2": 178.7}, "binding_energy_shift_by_site_eV": {"Zr1": -0.01, "Zr2": -0.1}, "initial_state_part_by_site_eV": {"Zr1": -0.56, "Zr2": -0.48}, "screening_part_by_site_eV": {"Zr1": 0.56, "Zr2": 0.38}, "counted_from": "the Fermi level", "reference_counted_from": "the Fermi level"}, "ground_state": {"method": "r²SCAN", "program": "our DFT code", "energy_above_hull_meV_per_atom": 18, "magnetic_order": "none"}, "run_times": {"this_property": ["VASP, r²SCAN ground state with its core levels, 2 runs: 45 s (2 atoms, 5,733 k-points) and 88 s (12 atoms, 675 k-points) on 16 vCPUs.", "VASP, r²SCAN ΔSCF core-level binding energy from a ground state and a core-hole run, 3 runs: from 9.2 min (36 atoms, 48 k-points) to 32 min (108 atoms, 18 k-points) on 16 vCPUs, summing to 71 min.", "Together these used 20 vCPU-hours.", "Its runs, timed or not, include those on its reference."]}}